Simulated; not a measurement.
{"formula": "Cs4AuH3", "space_group": "Pmmm", "property": "effective masses", "method": {"name": "r²SCAN+rVV10 without spin–orbit coupling or phonons, as the bare bands' conductivity masses, averaged over each edge's carriers at 300 K", "program": "The DFT code and BoltzTraP2 26.3.1", "known_error": "In our tests against HSE06 with spin–orbit coupling, r²SCAN's mean masses were 8% off for the electrons of 12 semiconductors and 13% off for the holes of nine, which were mostly too light."}, "notes": ["A carrier's mass is the harmonic mean over directions.", "The distance to the next band is the least at one k-point, among the states within 0.1 eV of the edge.", "Spin–orbit coupling on its heavy atoms can change the masses markedly.", "Coordinates of k are in the reciprocal axes of the conventional cell.", "The remaining notes are on the crystal's structure and ground state.", "The gap in r²SCAN+rVV10 is typically 20 to 30% too narrow, by our tests."], "values": {"electron_mass_mₑ": 0.42, "electron_masses_by_direction_mₑ": {"along a": 0.26, "along c": 0.6, "along b": 0.62}, "electron_density_of_states_mass_mₑ": 0.45, "effective_density_of_conduction_states_at_300_K_per_cm3": 7.5e+18, "conduction_bottom_at": "zone-boundary point k = (0.5, 0.5, 0)", "distance_to_the_next_conduction_band_eV": 0.45, "hole_mass_mₑ": 0.95, "hole_masses_by_direction_mₑ": {"along a": 0.85, "along c": 0.98, "along b": 1.1}, "hole_density_of_states_mass_mₑ": 1.1, "effective_density_of_valence_states_at_300_K_per_cm3": 3e+19, "valence_top_at": "zone-boundary point k = (0.5, 0.5, 0)", "distance_to_the_next_valence_band_eV": 0.26}, "structure": {"cell": {"a": 4.546, "b": 6.68, "c": 9.394}, "sites": [["Cs", "1a", 0, 0, 0], ["Cs", "1c", 0, 0, 0.5], ["Cs", "2t", 0.5, 0.5, 0.2817], ["Au", "1e", 0, 0.5, 0], ["H", "1g", 0, 0.5, 0.5], ["H", "2s", 0.5, 0, 0.2607]], "relaxed_in": "r²SCAN+rVV10", "starting_structure": "a calculated one from the Alexandria database"}, "ground_state": {"method": "r²SCAN+rVV10", "program": "dft", "energy_above_hull_meV_per_atom": 58, "magnetic_order": "none"}, "run_times": {"this_property": ["r²SCAN+rVV10 single point with band energies, 2 runs (8 atoms, 36 k-points): 17 s (bands at 45 k-points) and 27 s (bands at 33 k-points) on 4 vCPUs (Intel Xeon).", "r²SCAN+rVV10 single point with band energies, 4 runs (8 atoms, 36 k-points): from 8 s to 21 s (both of those: bands at 320 k-points) on 16 vCPUs, summing to 47 s.", "BoltzTraP2, band interpolation and Boltzmann transport (8 atoms, 4 bands, 387 irreducible k-points): 13 s on 4 vCPUs (Intel Xeon).", "Together these used 16 vCPU-minutes."]}}